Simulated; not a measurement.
{"formula": "Zr2VCo2", "space_group": "Immm", "property": "magnetic ground state among collinear orders", "method": {"name": "r²SCAN", "program": "dft", "known_error": "On metals of V to Ni other than oxides and halides in our tests, it told rightly whether a magnet has a net moment or is an antiferromagnet in 82 of 96, made strong magnets' net moments 14% too large on average, and gave moments to 13 of 22 that have no magnetic order. Its competing phases and elements may have used any of our builds. Put on one zero, their energies agreed within 0.13 meV per atom in nine of ten, but about one magnetic run in fifty ended in another state."}, "notes": ["r²SCAN puts the magnetic metals Cr, Fe and Co too low in energy beside many of their compounds, so one that has been made can seem unstable, most of all where that element is among its competing phases."], "values": {"magnetic_order": "none", "kind_of_order_is_decided_in_this_method": true, "net_moment_μB_per_formula_unit": 0.0}, "structure": {"cell": {"a": 3.669, "b": 5.23, "c": 8.211}, "sites": [["Zr", "4i", 0, 0, 0.2992], ["V", "2b", 0, 0.5, 0.5], ["Co", "4g", 0, 0.2592, 0]], "relaxed_in": "r²SCAN", "starting_structure": "a calculated one from the Alexandria database"}, "ground_state": {"method": "r²SCAN", "program": "dft", "energy_above_hull_meV_per_atom": 68}, "notes_on_the_results": {"notes": ["No lower state came from starting with parallel or opposed spins."]}}